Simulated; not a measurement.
{"series": "Wet etching by H₂O₂, keeping its O–O bond, with 3 further water molecules: MF₂(H₂O)–OM(OH)₂(H₂O)", "what_changes": "the element M", "about": "These values are gathered from the members' own records, and the series may have further members that aren't given here. A pair of members is compared in the methods that have both. The methods disagree on it if two put it in opposite orders, each by more than any stated margin, and it's otherwise too close to tell if one is within that margin. Signs are counted likewise. A percentage is null where the mean size is within the margin. Agreement between methods doesn't show that they're right.", "quantities": [{"quantity": "the free-energy barrier at 25 °C, in kJ/mol, as the largest rise from the separate reactants, their complex or an intermediate", "methods_and_checks": ["Each cluster is a free molecule, whose name gives the bond that breaks after a dash, or as atoms 1 and 2 of its SMILES, and one step's rate isn't a film's etch rate. The functionals' values are def2-TZVPD single points by PySCF 2.15.1, in SMD water unless another continuum is named, on B3LYP-D4's structures, which a learned potential proposed, and with B3LYP-D4's vibrations. Any CCSD(T) is Psi4 1.11's DLPNO, with MP2's correction to the basis limit and ωB97M-V's solvation. The separate reactants are the cluster alone, and the etchant with its waters, each at 1 mol/L but for water, which is pure. Every method's barrier is along the path whose top is the lowest found by ωB97M-V, though it may start from a minimum beside that path, and every method's highest free energy is on that same path, which needn't be the lowest by the other methods. These calculations missed their check against measurements. ωB97M-V's barriers are 13 kJ/mol (17%) off on average for molecules in water, and order 49 of 53 clearly different pairs rightly, but its differences are about as far off as the measured ones are large. Against films' etch rates it's 27 kJ/mol (30%) off for Si, Ge and their compounds, and 44 (54%) too low for metals' oxides. It orders only 24 of 35 clear pairs of films rightly, and wrongly makes nitride faster than silica in dilute HF, and Ge slower than Si in H₂O₂.", "A metal starts with at most four neighbours here, fewer than it has in many solids, and so may react far more easily than its film. Its levels include its uptake of water, which is taken to be fast, so they aren't like for like with a nonmetal's. It can take up only the case's own few waters, which it shares with any second metal, so it may still have too few."], "members": [{"member": "AlF₂(H₂O)–OAl(OH)₂(H₂O)", "note": "Binding first. The cluster's form has OH(Al) and OH(Al)(Al) in place of the named form's O(Al)(Al) and OH₂(Al), since none was found that is clearly lower by ωB97M-V.", "ωB97M-V": 59.2, "PBE0-D3(BJ)": 62.3, "r²SCAN-D4": 55.6, "LC-ωPBE-D3(BJ)": 62.5, "ωB97M-V in C-PCM": 57.9}, {"member": "GaF₂(H₂O)–OGa(OH)₂(H₂O)", "note": "Binding first. The cluster's form has OH(Ga) and OH(Ga)(Ga) in place of the named form's O(Ga)(Ga) and OH₂(Ga), since none was found that is clearly lower by ωB97M-V.", "ωB97M-V": 43.8, "PBE0-D3(BJ)": 45.6, "r²SCAN-D4": 38.2, "LC-ωPBE-D3(BJ)": 47.3, "ωB97M-V in C-PCM": 42.2}, {"member": "InF₂(H₂O)–OIn(OH)₂(H₂O)", "note": "Binding first. The cluster's form has OH(In) and OH(In)(In) in place of the named form's O(In)(In) and OH₂(In), since none was found that is clearly lower by ωB97M-V. Its record lists a doubt.", "ωB97M-V": 46.1, "PBE0-D3(BJ)": 45.7, "r²SCAN-D4": 42.4, "LC-ωPBE-D3(BJ)": 44.9, "ωB97M-V in C-PCM": 38.5}, {"member": "ScF₂(H₂O)–OSc(OH)₂(H₂O)", "note": "Binding first. The cluster's form has OH(Sc) and OH(Sc)(Sc) in place of the named form's O(Sc)(Sc) and OH₂(Sc), since none was found that is clearly lower by ωB97M-V.", "ωB97M-V": 49.6, "PBE0-D3(BJ)": 36.6, "r²SCAN-D4": 37.4, "LC-ωPBE-D3(BJ)": 43.4, "ωB97M-V in C-PCM": 55.3}, {"member": "YF₂(H₂O)–OY(OH)₂(H₂O)", "note": "Binding first. The cluster's form has OH(Y) and OH(Y)(Y) in place of the named form's O(Y)(Y) and OH₂(Y), since none was found that is clearly lower by ωB97M-V.", "ωB97M-V": 43.8, "PBE0-D3(BJ)": 37.0, "r²SCAN-D4": 36.2, "LC-ωPBE-D3(BJ)": 41.1, "ωB97M-V in C-PCM": 58.4}], "agreement": {"margin": 4.0, "all methods": {"on_each_member's_sign": {"agree": 5, "disagree": 0}, "on_each_pair's_order": {"agree": 2, "disagree": 4, "too_close_to_tell": 4}}, "PBE0-D3(BJ) against ωB97M-V": {"on_each_member's_sign": {"agree": 5, "disagree": 0}, "on_each_pair's_order": {"agree": 4, "disagree": 1, "too_close_to_tell": 5}, "mean_difference": -3.06, "mean_absolute_difference_as_percent_of_the_mean_size": 10.4, "mean_absolute_difference_in_changes_between_members_as_percent_of_their_mean_size": 111.5}, "r²SCAN-D4 against ωB97M-V": {"on_each_member's_sign": {"agree": 5, "disagree": 0}, "on_each_pair's_order": {"agree": 4, "disagree": 0, "too_close_to_tell": 6}, "mean_difference": -6.54, "mean_absolute_difference_as_percent_of_the_mean_size": 13.5, "mean_absolute_difference_in_changes_between_members_as_percent_of_their_mean_size": 57.7}, "LC-ωPBE-D3(BJ) against ωB97M-V": {"on_each_member's_sign": {"agree": 5, "disagree": 0}, "on_each_pair's_order": {"agree": 4, "disagree": 0, "too_close_to_tell": 6}, "mean_difference": -0.66, "mean_absolute_difference_as_percent_of_the_mean_size": 7.0, "mean_absolute_difference_in_changes_between_members_as_percent_of_their_mean_size": 69.4}, "ωB97M-V in C-PCM against ωB97M-V": {"on_each_member's_sign": {"agree": 5, "disagree": 0}, "on_each_pair's_order": {"agree": 3, "disagree": 0, "too_close_to_tell": 7}, "mean_difference": 1.96, "mean_absolute_difference_as_percent_of_the_mean_size": 12.7, "mean_absolute_difference_in_changes_between_members_as_percent_of_their_mean_size": 141.3}}}, {"quantity": "the path's highest free energy above the separate reactants at 25 °C, in kJ/mol", "methods_and_checks": ["Each cluster is a free molecule, whose name gives the bond that breaks after a dash, or as atoms 1 and 2 of its SMILES, and one step's rate isn't a film's etch rate. The functionals' values are def2-TZVPD single points by PySCF 2.15.1, in SMD water unless another continuum is named, on B3LYP-D4's structures, which a learned potential proposed, and with B3LYP-D4's vibrations. Any CCSD(T) is Psi4 1.11's DLPNO, with MP2's correction to the basis limit and ωB97M-V's solvation. The separate reactants are the cluster alone, and the etchant with its waters, each at 1 mol/L but for water, which is pure. Every method's barrier is along the path whose top is the lowest found by ωB97M-V, though it may start from a minimum beside that path, and every method's highest free energy is on that same path, which needn't be the lowest by the other methods. These calculations missed their check against measurements. ωB97M-V's barriers are 13 kJ/mol (17%) off on average for molecules in water, and order 49 of 53 clearly different pairs rightly, but its differences are about as far off as the measured ones are large. Against films' etch rates it's 27 kJ/mol (30%) off for Si, Ge and their compounds, and 44 (54%) too low for metals' oxides. It orders only 24 of 35 clear pairs of films rightly, and wrongly makes nitride faster than silica in dilute HF, and Ge slower than Si in H₂O₂.", "A metal starts with at most four neighbours here, fewer than it has in many solids, and so may react far more easily than its film. Its levels include its uptake of water, which is taken to be fast, so they aren't like for like with a nonmetal's. It can take up only the case's own few waters, which it shares with any second metal, so it may still have too few."], "members": [{"member": "AlF₂(H₂O)–OAl(OH)₂(H₂O)", "ωB97M-V": 22.4, "PBE0-D3(BJ)": 33.5, "r²SCAN-D4": 10.0, "LC-ωPBE-D3(BJ)": 30.2, "ωB97M-V in C-PCM": 12.7}, {"member": "GaF₂(H₂O)–OGa(OH)₂(H₂O)", "ωB97M-V": 13.5, "PBE0-D3(BJ)": 24.6, "r²SCAN-D4": -4.9, "LC-ωPBE-D3(BJ)": 27.2, "ωB97M-V in C-PCM": 1.2}, {"member": "InF₂(H₂O)–OIn(OH)₂(H₂O)", "ωB97M-V": -24.2, "PBE0-D3(BJ)": -10.4, "r²SCAN-D4": -43.8, "LC-ωPBE-D3(BJ)": -14.4, "ωB97M-V in C-PCM": -54.0}, {"member": "ScF₂(H₂O)–OSc(OH)₂(H₂O)", "ωB97M-V": -48.0, "PBE0-D3(BJ)": -34.4, "r²SCAN-D4": -62.0, "LC-ωPBE-D3(BJ)": -37.4, "ωB97M-V in C-PCM": -71.0}, {"member": "YF₂(H₂O)–OY(OH)₂(H₂O)", "ωB97M-V": -54.0, "PBE0-D3(BJ)": -37.5, "r²SCAN-D4": -70.3, "LC-ωPBE-D3(BJ)": -41.7, "ωB97M-V in C-PCM": -90.8}], "agreement": {"margin": 4.0, "all methods": {"on_each_member's_sign": {"agree": 4, "disagree": 1}, "on_each_pair's_order": {"agree": 8, "disagree": 0, "too_close_to_tell": 2}}, "PBE0-D3(BJ) against ωB97M-V": {"on_each_member's_sign": {"agree": 5, "disagree": 0}, "on_each_pair's_order": {"agree": 9, "disagree": 0, "too_close_to_tell": 1}, "mean_difference": 13.2, "mean_absolute_difference_as_percent_of_the_mean_size": 40.8, "mean_absolute_difference_in_changes_between_members_as_percent_of_their_mean_size": 6.3}, "r²SCAN-D4 against ωB97M-V": {"on_each_member's_sign": {"agree": 4, "disagree": 1}, "on_each_pair's_order": {"agree": 10, "disagree": 0}, "mean_difference": -16.1, "mean_absolute_difference_as_percent_of_the_mean_size": 49.8, "mean_absolute_difference_in_changes_between_members_as_percent_of_their_mean_size": 8.8}, "LC-ωPBE-D3(BJ) against ωB97M-V": {"on_each_member's_sign": {"agree": 5, "disagree": 0}, "on_each_pair's_order": {"agree": 9, "disagree": 0, "too_close_to_tell": 1}, "mean_difference": 10.8, "mean_absolute_difference_as_percent_of_the_mean_size": 33.4, "mean_absolute_difference_in_changes_between_members_as_percent_of_their_mean_size": 6.7}, "ωB97M-V in C-PCM against ωB97M-V": {"on_each_member's_sign": {"agree": 4, "disagree": 0, "too_close_to_tell": 1}, "on_each_pair's_order": {"agree": 10, "disagree": 0}, "mean_difference": -22.3, "mean_absolute_difference_as_percent_of_the_mean_size": 68.8, "mean_absolute_difference_in_changes_between_members_as_percent_of_their_mean_size": 33.5}}}, {"quantity": "the free energy of the whole reaction with the neutral reagent, between separate molecules with no explicit water at 25 °C, in kJ/mol", "methods_and_checks": ["Each cluster is a free molecule, whose name gives the bond that breaks after a dash, or as atoms 1 and 2 of its SMILES, and one step's rate isn't a film's etch rate. The functionals' values are def2-TZVPD single points by PySCF 2.15.1, in SMD water unless another continuum is named, on B3LYP-D4's structures, which a learned potential proposed, and with B3LYP-D4's vibrations. Any CCSD(T) is Psi4 1.11's DLPNO, with MP2's correction to the basis limit and ωB97M-V's solvation. The separate reactants are the cluster alone, and the etchant with its waters, each at 1 mol/L but for water, which is pure.", "Against eight measured equilibria, ωB97M-V's net reactions are 28 kJ/mol (109%) too favourable for the four in which HF replaces a borate's OH, and 6 (47%) off on average for the rest."], "members": [{"member": "AlF₂(H₂O)–OAl(OH)₂(H₂O)", "note": "The form of [OH][Al]([OH])(<-[OH2])[O][Al](<-[OH2])([F])[F] that is used has OH(Al) and OH(Al)(Al) in place of the named form's O(Al)(Al) and OH₂(Al), since none was found that is clearly lower by ωB97M-V.", "ωB97M-V": 54.5, "PBE0-D3(BJ)": 62.4, "r²SCAN-D4": 58.9, "LC-ωPBE-D3(BJ)": 60.5, "CCSD(T)": 52.6, "ωB97M-V in C-PCM": 65.3}, {"member": "GaF₂(H₂O)–OGa(OH)₂(H₂O)", "note": "The form of [OH][Ga]([OH])(<-[OH2])[O][Ga](<-[OH2])([F])[F] that is used has OH(Ga) and OH(Ga)(Ga) in place of the named form's O(Ga)(Ga) and OH₂(Ga), since none was found that is clearly lower by ωB97M-V.", "ωB97M-V": 51.9, "PBE0-D3(BJ)": 58.4, "r²SCAN-D4": 54.4, "LC-ωPBE-D3(BJ)": 57.3, "CCSD(T)": 47.7, "ωB97M-V in C-PCM": 60.3}, {"member": "InF₂(H₂O)–OIn(OH)₂(H₂O)", "note": "The form of [OH][In]([OH])(<-[OH2])[O][In](<-[OH2])([F])[F] that is used has OH(In) and OH(In)(In) in place of the named form's O(In)(In) and OH₂(In), since none was found that is clearly lower by ωB97M-V.", "ωB97M-V": 53.5, "PBE0-D3(BJ)": 57.9, "r²SCAN-D4": 53.0, "LC-ωPBE-D3(BJ)": 58.6, "CCSD(T)": 53.4, "ωB97M-V in C-PCM": 61.3}, {"member": "ScF₂(H₂O)–OSc(OH)₂(H₂O)", "note": "The form of [OH][Sc]([OH])(<-[OH2])[O][Sc](<-[OH2])([F])[F] that is used has OH(Sc) and OH(Sc)(Sc) in place of the named form's O(Sc)(Sc) and OH₂(Sc), since none was found that is clearly lower by ωB97M-V.", "ωB97M-V": 20.6, "PBE0-D3(BJ)": 27.6, "r²SCAN-D4": 16.2, "LC-ωPBE-D3(BJ)": 27.8, "CCSD(T)": 21.1, "ωB97M-V in C-PCM": 24.1}, {"member": "YF₂(H₂O)–OY(OH)₂(H₂O)", "note": "The form of [OH][Y]([OH])(<-[OH2])[O][Y](<-[OH2])([F])[F] that is used has OH(Y) and OH(Y)(Y) in place of the named form's O(Y)(Y) and OH₂(Y), since none was found that is clearly lower by ωB97M-V.", "ωB97M-V": 22.1, "PBE0-D3(BJ)": 29.8, "r²SCAN-D4": 21.4, "LC-ωPBE-D3(BJ)": 29.3, "CCSD(T)": 18.5, "ωB97M-V in C-PCM": 26.5}], "agreement": {"margin": 4.0, "all methods": {"on_each_member's_sign": {"agree": 5, "disagree": 0}, "on_each_pair's_order": {"agree": 6, "disagree": 0, "too_close_to_tell": 4}}, "PBE0-D3(BJ) against ωB97M-V": {"on_each_member's_sign": {"agree": 5, "disagree": 0}, "on_each_pair's_order": {"agree": 6, "disagree": 0, "too_close_to_tell": 4}, "mean_difference": 6.7, "mean_absolute_difference_as_percent_of_the_mean_size": 16.5, "mean_absolute_difference_in_changes_between_members_as_percent_of_their_mean_size": 8.3}, "r²SCAN-D4 against ωB97M-V": {"on_each_member's_sign": {"agree": 5, "disagree": 0}, "on_each_pair's_order": {"agree": 6, "disagree": 0, "too_close_to_tell": 4}, "mean_difference": 0.26, "mean_absolute_difference_as_percent_of_the_mean_size": 6.2, "mean_absolute_difference_in_changes_between_members_as_percent_of_their_mean_size": 21.0}, "LC-ωPBE-D3(BJ) against ωB97M-V": {"on_each_member's_sign": {"agree": 5, "disagree": 0}, "on_each_pair's_order": {"agree": 6, "disagree": 0, "too_close_to_tell": 4}, "mean_difference": 6.18, "mean_absolute_difference_as_percent_of_the_mean_size": 15.3, "mean_absolute_difference_in_changes_between_members_as_percent_of_their_mean_size": 6.0}, "CCSD(T) against ωB97M-V": {"on_each_member's_sign": {"agree": 5, "disagree": 0}, "on_each_pair's_order": {"agree": 6, "disagree": 0, "too_close_to_tell": 4}, "mean_difference": -1.86, "mean_absolute_difference_as_percent_of_the_mean_size": 5.1, "mean_absolute_difference_in_changes_between_members_as_percent_of_their_mean_size": 13.0}, "ωB97M-V in C-PCM against ωB97M-V": {"on_each_member's_sign": {"agree": 5, "disagree": 0}, "on_each_pair's_order": {"agree": 6, "disagree": 0, "too_close_to_tell": 4}, "mean_difference": 6.98, "mean_absolute_difference_as_percent_of_the_mean_size": 17.2, "mean_absolute_difference_in_changes_between_members_as_percent_of_their_mean_size": 18.7}}}]}